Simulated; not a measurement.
{"material": "amorphous Ti₀.₉Hf₀.₁O₁.₂₂N₀.₅₂ on GaN", "family": "amorphous insulators on GaN and silicon carbide", "design": {"channel": "GaN", "host": "Ti", "guest": "Hf", "share": 0.1, "nitrogen": 0.3}, "what": "one cell of amorphous Ti₀.₉Hf₀.₁O₁.₂₂N₀.₅₂", "formula": "Hf4Ti35N20O48", "method": "Quenched from the melt with the learned potential PET-MAD, which also gave the vibrations, and relaxed with its cell in r²SCAN (our DFT code). The gap with vibrations is from one snapshot, so its difference from the gap at rest is noisy. A gap is at Γ. It passes over one filled level for every 20 anions, and up to as many empty ones that are spread over fewer than ten atoms. The optical permittivity is from r²SCAN in VASP.", "check_against_measurements": {"summary": "Barriers for holes were compared with 18 photoemission values from three groups, mostly of simple oxides on GaN. A change of insulator within one group's values was 0.63 eV off, against 1.03 eV for predicting no change, but among the metal oxides alone it was hardly better than predicting no change. Barriers for electrons failed the same check (1.6 eV off, no better than no change), and oxynitrides, the interface's own dipole and the other properties are unchecked.", "properties": {"barrier for holes": {"bar": "missed, with an error in a change of 0.63 eV, where 0.5 was allowed and predicting no change gives 1.03", "least_change_taken_as_resolved": "0.65 eV"}}, "failed": {"barrier for electrons": "an error in a change of 1.63 eV, against a bar of 0.50 and 1.60 for predicting no change"}}, "known_limit": "Against 12 measured cases on GaN and SiC, ten of this method's conduction edges were within about 0.8 eV, as often high as low. MgO's was about 3 eV too low, and that of an oxide of Al and Ti 1.5 eV too high. So a change in the barrier for electrons between insulators was no better than predicting none.", "caveats": ["By our own rule, a cell is partly crystallised if its cations' strongest Bragg peak is over half a perfect crystal's. Glassy ones have 0.15 to 0.4 of it, and some lie between.", "The hybrid's gaps of these glasses can miss those of real films by about 2 eV either way. Silica's is 9.9 eV against a measured 8.9 (Afanas'ev and Stesmans, 2000), and MgO's barriers on GaN are 2.3 eV for holes and 0.1 for electrons, against a measured 1.2 and 2.8 (Supardan and colleagues, 2019)."], "quench_ps": 15.0, "partly_crystallised": false, "gap_ev": {"r2scan": 2.324, "hse06": 3.245, "dielectric_dependent_pbe0": 3.337, "dielectric_dependent_pbe0_with_vibrations": 3.464}, "cations": {"Hf": {"anions_around": 6.25, "median_bond_angstrom": 2.152}, "Ti": {"anions_around": 5.2, "median_bond_angstrom": 1.942}}, "largest_force_left_ev_angstrom": 0.048, "structure_from_learned_potential": {"lattice_angstrom": [[11.14, 0.0, 0.0], [0.0, 11.14, 0.0], [0.0, 0.0, 11.14]], "sites_fractional": [["O", 0.1221, 0.3976, 0.7334], ["O", 0.9427, 0.223, 0.6787], ["O", 0.0779, 0.8956, 0.1004], ["N", 0.4734, 0.9307, 0.1512], ["N", 0.032, 0.2155, 0.4372], ["O", 0.3753, 0.1557, 0.0513], ["Ti", 0.0634, 0.3015, 0.61], ["Ti", 0.6587, 0.5273, 0.9287], ["Ti", 0.5197, 0.788, 0.0424], ["Ti", 0.4102, 0.4326, 0.4952], ["Ti", 0.9146, 0.1608, 0.1152], ["Ti", 0.9809, 0.9109, 0.2298], ["Ti", 0.5146, 0.0761, 0.0629], ["N", 0.3325, 0.9942, 0.7454], ["O", 0.1766, 0.4404, 0.0159], ["O", 0.3432, 0.5355, 0.894], ["Ti", 0.9366, 0.5836, 0.5752], ["O", 0.9538, 0.7346, 0.9757], ["O", 0.2414, 0.9642, 0.9868], ["Ti", 0.8209, 0.8306, 0.9418], ["O", 0.2357, 0.9988, 0.2229], ["O", 0.7065, 0.8155, 0.0605], ["Ti", 0.2477, 0.8447, 0.1305], ["Hf", 0.1012, 0.3544, 0.1516], ["O", 0.5954, 0.5216, 0.7495], ["O", 0.0743, 0.1802, 0.0615], ["N", 0.4919, 0.9138, 0.9222], ["O", 0.7915, 0.0108, 0.58], ["N", 0.8107, 0.4374, 0.9323], ["Ti", 0.4532, 0.6041, 0.7809], ["Ti", 0.8008, 0.1845, 0.608], ["Ti", 0.7179, 0.7533, 0.234], ["O", 0.7692, 0.6619, 0.8778], ["Ti", 0.2322, 0.124, 0.1227], ["O", 0.6823, 0.5337, 0.1], ["N", 0.9268, 0.3035, 0.2116], ["N", 0.7649, 0.2909, 0.4796], ["N", 0.1318, 0.6339, 0.59], ["Ti", 0.143, 0.5225, 0.4353], ["O", 0.6947, 0.798, 0.5687], ["O", 0.1603, 0.6866, 0.1524], ["N", 0.9736, 0.5987, 0.7551], ["Ti", 0.2899, 0.6639, 0.584], ["Ti", 0.4016, 0.8999, 0.6251], ["O", 0.9324, 0.7647, 0.5861], ["O", 0.5397, 0.6541, 0.9337], ["O", 0.1887, 0.186, 0.6158], ["N", 0.6146, 0.1187, 0.9222], ["Hf", 0.5724, 0.5147, 0.2621], ["O", 0.3138, 0.8083, 0.2929], ["O", 0.4863, 0.3474, 0.3449], ["Hf", 0.6506, 0.4054, 0.611], ["O", 0.4753, 0.8934, 0.4602], ["O", 0.5875, 0.1564, 0.1894], ["Ti", 0.8069, 0.4082, 0.1069], ["N", 0.4013, 0.7555, 0.7145], ["O", 0.098, 0.0655, 0.8352], ["O", 0.238, 0.3685, 0.4677], ["O", 0.6124, 0.1061, 0.4289], ["N", 0.5517, 0.5348, 0.4687], ["N", 0.2174, 0.2427, 0.2405], ["Ti", 0.3266, 0.8707, 0.8752], ["N", 0.3544, 0.5115, 0.6671], ["N", 0.3427, 0.7529, 0.0214], ["O", 0.9483, 0.8684, 0.7813], ["O", 0.1324, 0.49, 0.266], ["O", 0.9018, 0.767, 0.2185], ["Ti", 0.0526, 0.7384, 0.7177], ["Ti", 0.6289, 0.9615, 0.4896], ["Ti", 0.9085, 0.5838, 0.9098], ["Ti", 0.2333, 0.1287, 0.76], ["N", 0.5462, 0.7111, 0.2097], ["O", 0.5547, 0.9865, 0.6474], ["Ti", 0.8184, 0.8674, 0.6569], ["Ti", 0.6934, 0.2692, 0.8925], ["O", 0.3061, 0.5852, 0.4391], ["Ti", 0.4859, 0.8461, 0.289], ["O", 0.012, 0.6304, 0.3838], ["Ti", 0.2299, 0.9201, 0.3925], ["O", 0.6656, 0.8755, 0.3345], ["N", 1.0, 0.4336, 0.5048], ["O", 0.0703, 0.9, 0.3649], ["Ti", 0.0581, 0.9326, 0.917], ["Ti", 0.6807, 0.6433, 0.4863], ["O", 0.9039, 0.974, 0.9818], ["Ti", 0.0175, 0.6303, 0.2211], ["O", 0.2631, 0.8382, 0.5379], ["N", 0.7782, 0.5443, 0.5779], ["O", 0.8895, 0.0449, 0.2279], ["O", 0.6947, 0.3692, 0.2442], ["O", 0.5817, 0.3757, 0.9335], ["O", 0.161, 0.8063, 0.8335], ["O", 0.4152, 0.5092, 0.1701], ["Ti", 0.9141, 0.321, 0.3942], ["O", 0.4895, 0.3281, 0.5841], ["O", 0.9429, 0.5229, 0.1138], ["O", 0.7947, 0.2379, 0.0352], ["Ti", 0.2695, 0.4175, 0.7932], ["Ti", 0.5889, 0.9941, 0.8164], ["Hf", 0.2924, 0.5722, 0.0683], ["N", 0.7322, 0.6212, 0.33], ["N", 0.707, 0.2613, 0.7209], ["O", 0.726, 0.8947, 0.8052], ["Ti", 0.6098, 0.2428, 0.3238], ["O", 0.2778, 0.0665, 0.4378], ["O", 0.3097, 0.263, 0.8204], ["Ti", 0.1982, 0.2115, 0.4087]]}, "structure_after_r2scan": {"lattice_angstrom": [[11.337, -0.046, 0.055], [-0.046, 11.164, -0.075], [0.055, -0.075, 10.87]], "sites_fractional": [["O", 0.1229, 0.4, 0.739], ["O", 0.9414, 0.2267, 0.6754], ["O", 0.0675, 0.9145, 0.1062], ["N", 0.4855, 0.9313, 0.1577], ["N", 0.0386, 0.2151, 0.4333], ["O", 0.377, 0.147, 0.0527], ["Ti", 0.0661, 0.3016, 0.6122], ["Ti", 0.6572, 0.525, 0.931], ["Ti", 0.5208, 0.7859, 0.0436], ["Ti", 0.4054, 0.437, 0.5102], ["Ti", 0.9159, 0.1231, 0.07], ["Ti", 0.9757, 0.9208, 0.2417], ["Ti", 0.5185, 0.0753, 0.0683], ["N", 0.3271, 0.9917, 0.7478], ["O", 0.177, 0.4343, 0.9999], ["O", 0.3466, 0.5361, 0.9069], ["Ti", 0.933, 0.578, 0.568], ["O", 0.9527, 0.749, 0.972], ["O", 0.2355, 0.9566, 0.9859], ["Ti", 0.8145, 0.8252, 0.9375], ["O", 0.2438, 0.9988, 0.2222], ["O", 0.7066, 0.8191, 0.061], ["Ti", 0.2427, 0.8448, 0.1309], ["Hf", 0.0999, 0.3502, 0.1476], ["O", 0.5897, 0.5167, 0.7531], ["O", 0.0718, 0.1805, 0.0559], ["N", 0.4898, 0.9139, 0.9228], ["O", 0.7933, 0.0083, 0.5738], ["N", 0.8089, 0.4389, 0.9251], ["Ti", 0.4474, 0.5996, 0.7837], ["Ti", 0.801, 0.1835, 0.6041], ["Ti", 0.7155, 0.7499, 0.2347], ["O", 0.768, 0.6655, 0.8795], ["Ti", 0.2323, 0.1187, 0.1153], ["O", 0.6879, 0.5395, 0.1022], ["N", 0.9332, 0.3459, 0.2219], ["N", 0.7638, 0.2869, 0.475], ["N", 0.1303, 0.6352, 0.5807], ["Ti", 0.1459, 0.5227, 0.4244], ["O", 0.692, 0.7971, 0.5734], ["O", 0.149, 0.7009, 0.1425], ["N", 0.9717, 0.5972, 0.7513], ["Ti", 0.2866, 0.6652, 0.5829], ["Ti", 0.4008, 0.8997, 0.6266], ["O", 0.9286, 0.7573, 0.5761], ["O", 0.5435, 0.6543, 0.9357], ["O", 0.1882, 0.1864, 0.6198], ["N", 0.6243, 0.115, 0.9279], ["Hf", 0.5724, 0.5109, 0.2632], ["O", 0.3127, 0.808, 0.2913], ["O", 0.4962, 0.3461, 0.3464], ["Hf", 0.6476, 0.4012, 0.6135], ["O", 0.4769, 0.8931, 0.4628], ["O", 0.595, 0.1558, 0.1911], ["Ti", 0.8116, 0.4081, 0.1139], ["N", 0.3979, 0.7568, 0.7209], ["O", 0.0947, 0.0541, 0.8328], ["O", 0.2381, 0.3704, 0.4657], ["O", 0.6132, 0.106, 0.4344], ["N", 0.5491, 0.5365, 0.4751], ["N", 0.2164, 0.242, 0.2337], ["Ti", 0.3315, 0.8635, 0.8754], ["N", 0.3495, 0.5162, 0.6688], ["N", 0.344, 0.7516, 0.0275], ["O", 0.9488, 0.8684, 0.7739], ["O", 0.157, 0.5011, 0.241], ["O", 0.8997, 0.7743, 0.2236], ["Ti", 0.0489, 0.7354, 0.7104], ["Ti", 0.6296, 0.9618, 0.4918], ["Ti", 0.9033, 0.5833, 0.909], ["Ti", 0.2282, 0.1239, 0.7643], ["N", 0.5464, 0.7082, 0.2097], ["O", 0.5529, 0.9886, 0.6516], ["Ti", 0.8211, 0.8651, 0.6508], ["Ti", 0.6971, 0.2677, 0.8961], ["O", 0.3065, 0.5852, 0.4367], ["Ti", 0.4847, 0.8416, 0.2922], ["O", 0.0097, 0.6174, 0.3729], ["Ti", 0.2325, 0.9254, 0.3943], ["O", 0.6672, 0.8728, 0.3377], ["N", 0.0071, 0.4326, 0.5028], ["O", 0.0733, 0.91, 0.3713], ["Ti", 0.061, 0.9189, 0.9139], ["Ti", 0.6798, 0.6399, 0.4922], ["O", 0.8972, 0.9887, 0.974], ["Ti", 0.0089, 0.6411, 0.2094], ["O", 0.2659, 0.8387, 0.5382], ["N", 0.7776, 0.5382, 0.5795], ["O", 0.8939, 0.0591, 0.2225], ["O", 0.695, 0.3698, 0.2383], ["O", 0.5867, 0.3711, 0.9428], ["O", 0.1572, 0.8002, 0.8298], ["O", 0.4164, 0.5109, 0.1717], ["Ti", 0.9195, 0.3202, 0.3933], ["O", 0.4858, 0.3303, 0.5927], ["O", 0.9406, 0.5393, 0.0942], ["O", 0.8112, 0.2408, 0.0347], ["Ti", 0.2501, 0.411, 0.8321], ["Ti", 0.5937, 0.9908, 0.8196], ["Hf", 0.2858, 0.5707, 0.0844], ["N", 0.732, 0.62, 0.332], ["N", 0.7056, 0.2579, 0.7202], ["O", 0.7291, 0.8942, 0.802], ["Ti", 0.6172, 0.2441, 0.3291], ["O", 0.2817, 0.07, 0.4405], ["O", 0.2925, 0.258, 0.8436], ["Ti", 0.2014, 0.213, 0.4055]]}, "run_times": ["r²SCAN and HSE06 on the channel's crystal in our DFT code (4 atoms): 11 s on 16 vCPUs (Intel Xeon).", "melt, quench and vibrations of the glass with PET-MAD, 6 runs (107 atoms): 2,542 to 2,657 s each on 4 vCPUs (AMD EPYC).", "r²SCAN relaxation of the glass in our DFT code, 5 runs (107 atoms): 123 to 407 s each on 16 vCPUs (AMD EPYC).", "levels of the glass in our DFT code, once with HSE06 and twice with dielectric-dependent PBE0, 5 runs (107 atoms): 309 to 614 s each on 16 vCPUs (AMD EPYC).", "r²SCAN relaxation of the glass in our DFT code, with no result: 246 s on 16 vCPUs (AMD EPYC).", "melt and quench of the insulator on the channel with PET-MAD, 10 runs (288 atoms): 973 to 1,714 s each on 16 vCPUs (AMD EPYC, Intel Xeon).", "r²SCAN relaxation of the stack in our DFT code, 10 runs (378 atoms): 378 to 1,213 s each on 16 vCPUs (AMD EPYC, Intel Xeon)."]}